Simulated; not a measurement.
{"material": "amorphous P₀.₉Nb₀.₁O₂.₅ on monolayer MoSe₂", "family": "amorphous insulators on monolayer channels", "design": {"channel": "MoSe2", "host": "P", "guest": "Nb", "share": 0.1, "nitrogen": 0}, "what": "one periodic stack of amorphous P₀.₉Nb₀.₁O₂.₅ and monolayer MoSe₂, with two interfaces", "formula": "Mo12Nb4H8O99P34Se24", "method": "A stack is periodic, with one perfect trigonal prismatic sheet of 12 formula units between the two faces of a film of the insulator. The film was melted and quenched alone by the learned potential PET-MAD, with every mass set to 25 u, and four hydrogens on each face, which extra anions balance (two H₂O in an oxide). Restraints kept it within 21 Å, the anions apart, and each hydrogen on an anion near its face. That potential, with D3's dispersion, laid the sheet on the film and set the stack's height. Then r²SCAN+rVV10 relaxed its atoms for up to about eight steps at Γ, and r²SCAN at one other k-point lined up the sheet and the film's middle by the potentials at their atoms. The insulator's edges are medians over 6 cells of the glass alone, which PET-MAD quenched and r²SCAN relaxed. They are from PBE0 with 1/ε∞ of exact exchange, in one snapshot of PET-MAD's zero-point and 300 K vibrations. The sheet is cut from the 2H crystal, as r²SCAN+rVV10 relaxes that. Its edges are the free sheet's in HSE06, each moved as spin–orbit coupling moves r²SCAN's. The code is our DFT code, but for the crystal, the spin–orbit shifts and the glass's ε∞, which are VASP's.", "check_against_measurements": {"summary": "This method failed its check, against 20 barriers for holes by photoemission on MoS₂ and WS₂ of one or more layers. A change of insulator was 1.31 eV off (root mean square), where 0.5 was allowed and predicting no change gives 1.28. The values were 1.0 eV off, and the worst, one each of TiO₂ and ZnO, 2.5 eV. Three changes of channel on silica were 0.95 eV off, against 0.57. Six conduction edges by internal photoemission were from 0.4 eV too low to 1.4 eV too high. These figures are from before hydrogen was tethered to the anions in the melt. The channel's gap, which the barrier for electrons subtracts, is unchecked, as are the density, the permittivity and the bonds.", "properties": {}}, "caveats": ["The barriers rest on the dipoles of the film's faces, which the potential and the assumed amount of hydrogen set, and the standard errors leave that out. The potential feels no long-range field, and nothing keeps a film unpolarised. So a stack's barriers are for the film's middle, between faces whose own can differ by 2 eV. An insulator that is grown on a sheet may meet it quite differently, and its screening of the sheet's gap isn't included.", "A stack has a gap if r²SCAN gives it over 0.3 eV at its one k-point. The others are averaged in, and the mean is unsound if they are the majority.", "By our own rule, a cell is partly crystallised if its cations' strongest Bragg peak is over half a perfect crystal's. Glassy ones have 0.15 to 0.4 of it, and some lie between.", "The hybrid's gaps of these glasses can miss those of real films by about 2 eV either way. Silica's is 9.9 eV against a measured 8.9 (Afanas'ev and Stesmans, 2000).", "The quick quench leaves defects in some films, such as molecules of water, or silicon with under four anions."], "this_stack": {"electron_barrier_ev": null, "hole_barrier_ev": null, "r2scan_gap_at_one_k_point_ev": 0.083}, "mean_of_all_stacks": {"electron_barrier_ev": null, "hole_barrier_ev": null, "percent_with_a_gap": 6.25}, "partly_crystallised": false, "strongest_bragg_peak_of_the_cations": 0.207, "closest_pair_across_without_hydrogen": {"atoms": "Se–O", "angstrom": 2.87}, "hydrogens_on_no_anion": 0, "oxygens_with_two_or_more_hydrogens": 1, "quench_ps": 15.3, "structure_from_learned_potential": {"lattice_angstrom": [[11.46, 0.0, 0.0], [-5.73, 9.924, 0.0], [0.0, 0.0, 27.843]], "sites_fractional": [["Mo", 0.1574, 0.6542, 0.0574], ["Se", 0.8235, 0.3211, 0.998], ["Se", 0.8251, 0.322, 0.1169], ["Mo", 0.3265, 0.9884, 0.0573], ["Se", 0.991, 0.6538, 0.9974], ["Se", 0.9909, 0.6547, 0.1166], ["Mo", 0.1583, 0.1565, 0.0568], ["Se", 0.8225, 0.8189, 0.9989], ["Se", 0.828, 0.8225, 0.1171], ["Mo", 0.3242, 0.4873, 0.0575], ["Se", 0.9909, 0.155, 0.9975], ["Se", 0.9921, 0.1564, 0.1164], ["Mo", 0.4917, 0.8211, 0.058], ["Se", 0.1583, 0.488, 0.9977], ["Se", 0.1572, 0.4879, 0.1169], ["Mo", 0.4913, 0.3218, 0.0577], ["Se", 0.1588, 0.9877, 0.9984], ["Se", 0.1593, 0.9898, 0.1147], ["Mo", 0.6583, 0.654, 0.0586], ["Se", 0.3258, 0.3222, 0.9977], ["Se", 0.3236, 0.3211, 0.1172], ["Mo", 0.8257, 0.9883, 0.0577], ["Se", 0.4924, 0.6546, 0.9987], ["Se", 0.4903, 0.6536, 0.1171], ["Mo", 0.6582, 0.1549, 0.0577], ["Se", 0.3256, 0.821, 0.998], ["Se", 0.324, 0.821, 0.1171], ["Mo", 0.8244, 0.4882, 0.0574], ["Se", 0.4923, 0.1561, 0.9982], ["Se", 0.4917, 0.1552, 0.1171], ["Mo", 0.9914, 0.8204, 0.057], ["Se", 0.6569, 0.4879, 0.9982], ["Se", 0.6585, 0.4876, 0.1176], ["Mo", 0.991, 0.3215, 0.057], ["Se", 0.6584, 0.9878, 0.9985], ["Se", 0.6591, 0.9883, 0.1172], ["O", 0.829, 0.7006, 0.7163], ["P", 0.7084, 0.7245, 0.25], ["O", 0.751, 0.3232, 0.5924], ["O", 0.6508, 0.4148, 0.7184], ["P", 0.0465, 0.3417, 0.5399], ["O", 0.6525, 0.4477, 0.546], ["P", 0.3027, 0.5154, 0.6652], ["O", 0.0239, 0.8085, 0.6321], ["O", 0.5353, 0.9493, 0.765], ["P", 0.0225, 0.0996, 0.4608], ["O", 0.4177, 0.1879, 0.3047], ["O", 0.0678, 0.0732, 0.203], ["P", 0.7076, 0.3452, 0.5462], ["O", 0.7876, 0.6515, 0.875], ["P", 0.4618, 0.5493, 0.5112], ["P", 0.8192, 0.2575, 0.7301], ["O", 0.3043, 0.7293, 0.7403], ["O", 0.2779, 0.9646, 0.6139], ["O", 0.4261, 0.6187, 0.6948], ["P", 0.9156, 0.6603, 0.6166], ["O", 0.3711, 0.6024, 0.5119], ["P", 0.1241, 0.9159, 0.3223], ["O", 0.4425, 0.7438, 0.2437], ["O", 0.932, 0.0642, 0.5099], ["O", 0.5198, 0.8972, 0.6822], ["O", 0.1679, 0.323, 0.5555], ["O", 0.1934, 0.7509, 0.666], ["O", 0.3567, 0.558, 0.3092], ["P", 0.5675, 0.4585, 0.369], ["O", 0.2019, 0.0856, 0.8999], ["O", 0.3183, 0.5214, 0.6139], ["P", 0.5429, 0.0122, 0.7153], ["P", 0.8083, 0.8015, 0.7431], ["O", 0.8982, 0.6571, 0.3756], ["P", 0.1757, 0.6543, 0.7108], ["P", 0.3081, 0.0604, 0.7288], ["P", 0.181, 0.8763, 0.6484], ["P", 0.1026, 0.6132, 0.5521], ["P", 0.5927, 0.1082, 0.4143], ["O", 0.6033, 0.9977, 0.3848], ["O", 0.5662, 0.6012, 0.5576], ["O", 0.1147, 0.794, 0.4379], ["O", 0.7925, 0.6644, 0.5939], ["O", 0.0192, 0.2614, 0.8327], ["O", 0.0612, 0.5908, 0.4977], ["O", 0.4038, 0.4075, 0.761], ["P", 0.4537, 0.5027, 0.8082], ["O", 0.1801, 0.5338, 0.6843], ["O", 0.5982, 0.5194, 0.8131], ["O", 0.0487, 0.6149, 0.736], ["O", 0.7802, 0.7569, 0.7983], ["Nb", 0.4953, 0.7646, 0.7391], ["O", 0.3362, 0.2043, 0.7092], ["O", 0.0428, 0.9779, 0.4594], ["O", 0.3065, 0.1265, 0.2219], ["O", 0.8815, 0.5642, 0.6562], ["O", 0.2689, 0.3714, 0.6868], ["O", 0.8227, 0.4096, 0.5068], ["O", 0.503, 0.0276, 0.3103], ["O", 0.3897, 0.388, 0.5152], ["O", 0.7151, 0.2344, 0.4219], ["O", 0.5653, 0.5783, 0.4707], ["P", 0.2466, 0.261, 0.5269], ["O", 0.9743, 0.6225, 0.573], ["P", 0.142, 0.7725, 0.2418], ["P", 0.8312, 0.0761, 0.5444], ["O", 0.6051, 0.6116, 0.3833], ["O", 0.9492, 0.9627, 0.9092], ["O", 0.5754, 0.4729, 0.6316], ["O", 0.9185, 0.9465, 0.7413], ["O", 0.4725, 0.1166, 0.3876], ["O", 0.8941, 0.1834, 0.7398], ["O", 0.796, 0.0055, 0.8201], ["O", 0.4751, 0.8059, 0.3313], ["O", 0.7671, 0.971, 0.58], ["Nb", 0.8186, 0.4966, 0.727], ["O", 0.0479, 0.0213, 0.8275], ["P", 0.2818, 0.2969, 0.7317], ["P", 0.5867, 0.9583, 0.3297], ["P", 0.9158, 0.5351, 0.4748], ["P", 0.5797, 0.0682, 0.5157], ["O", 0.4655, 0.2948, 0.9073], ["O", 0.6766, 0.7948, 0.2067], ["O", 0.1761, 0.4651, 0.784], ["P", 0.0754, 0.984, 0.8778], ["P", 0.8381, 0.5036, 0.3758], ["P", 0.4598, 0.69, 0.2937], ["O", 0.6415, 0.5731, 0.2361], ["O", 0.9237, 0.2229, 0.5679], ["O", 0.1551, 0.2127, 0.7566], ["O", 0.8741, 0.3658, 0.6918], ["O", 0.1157, 0.8834, 0.214], ["O", 0.2919, 0.041, 0.7801], ["Nb", 0.9497, 0.0952, 0.7934], ["O", 0.1828, 0.9501, 0.6982], ["O", 0.068, 0.4683, 0.5708], ["O", 0.3712, 0.4437, 0.8508], ["O", 0.5219, 0.0301, 0.4626], ["O", 0.7081, 0.9989, 0.3025], ["O", 0.1349, 0.0237, 0.2859], ["O", 0.0632, 0.8411, 0.875], ["O", 0.6108, 0.7231, 0.292], ["O", 0.4754, 0.6416, 0.7915], ["O", 0.6742, 0.7991, 0.7287], ["Nb", 0.9736, 0.8026, 0.4251], ["O", 0.0374, 0.9113, 0.3622], ["O", 0.5975, 0.4647, 0.3171], ["O", 0.7801, 0.7757, 0.4385], ["O", 0.2298, 0.7261, 0.5658], ["O", 0.6753, 0.1429, 0.7065], ["O", 0.0831, 0.7833, 0.2956], ["O", 0.1702, 0.2197, 0.4775], ["P", 0.1524, 0.0318, 0.2281], ["O", 0.2558, 0.1589, 0.5544], ["O", 0.8595, 0.4367, 0.3357], ["P", 0.1097, 0.4198, 0.8315], ["O", 0.6922, 0.4496, 0.3968], ["O", 0.2701, 0.9606, 0.3431], ["P", 0.6295, 0.6997, 0.4293], ["O", 0.5967, 0.2181, 0.519], ["O", 0.0587, 0.6409, 0.2199], ["O", 0.4431, 0.3581, 0.3925], ["P", 0.7549, 0.621, 0.8238], ["O", 0.9182, 0.4853, 0.4245], ["O", 0.85, 0.7956, 0.2638], ["O", 0.7327, 0.1008, 0.5101], ["O", 0.8754, 0.6397, 0.4776], ["O", 0.2909, 0.8376, 0.2481], ["O", 0.5, 0.9768, 0.5532], ["O", 0.5599, 0.7766, 0.4308], ["O", 0.4334, 0.0551, 0.7061], ["O", 0.9688, 0.1338, 0.4197], ["P", 0.4179, 0.0837, 0.3344], ["O", 0.7922, 0.3261, 0.7718], ["P", 0.6357, 0.5374, 0.5865], ["O", 0.0255, 0.3473, 0.489], ["O", 0.8285, 0.5651, 0.7956], ["H", 0.5905, 0.7915, 0.2125], ["H", 0.3598, 0.157, 0.253], ["H", 0.3725, 0.7771, 0.2439], ["H", 0.6213, 0.5181, 0.2676], ["H", 0.8641, 0.9014, 0.8941], ["H", 0.9694, 0.7664, 0.8757], ["H", 0.4504, 0.3615, 0.8916], ["H", 0.3803, 0.2124, 0.9014]]}, "structure_after_r2scan": {"lattice_angstrom": [[11.46, 0.0, 0.0], [-5.73, 9.924, 0.0], [0.0, 0.0, 27.843]], "sites_fractional": [["Mo", 0.1277, 0.6252, 0.0574], ["Se", 0.7971, 0.2906, 0.9974], ["Se", 0.7962, 0.2902, 0.1172], ["Mo", 0.2981, 0.9554, 0.0565], ["Se", 0.9624, 0.6235, 0.9968], ["Se", 0.9616, 0.6248, 0.117], ["Mo", 0.1272, 0.1263, 0.0563], ["Se", 0.7951, 0.7884, 0.9975], ["Se", 0.8002, 0.7904, 0.1166], ["Mo", 0.2967, 0.4554, 0.0575], ["Se", 0.9619, 0.1268, 0.9973], ["Se", 0.9628, 0.1251, 0.1172], ["Mo", 0.4658, 0.7934, 0.0575], ["Se", 0.1314, 0.4594, 0.9978], ["Se", 0.1312, 0.46, 0.1176], ["Mo", 0.4657, 0.2944, 0.0569], ["Se", 0.1312, 0.9583, 0.9975], ["Se", 0.1316, 0.9605, 0.1144], ["Mo", 0.628, 0.6242, 0.0579], ["Se", 0.297, 0.2915, 0.9969], ["Se", 0.2959, 0.2895, 0.117], ["Mo", 0.7982, 0.9561, 0.0572], ["Se", 0.4629, 0.6244, 0.9979], ["Se", 0.4623, 0.6244, 0.1176], ["Mo", 0.6277, 0.1249, 0.0569], ["Se", 0.2974, 0.7895, 0.9972], ["Se", 0.2965, 0.7908, 0.1173], ["Mo", 0.7964, 0.4556, 0.0571], ["Se", 0.4628, 0.1258, 0.9969], ["Se", 0.4626, 0.1248, 0.1167], ["Mo", 0.9659, 0.7925, 0.0563], ["Se", 0.631, 0.4595, 0.9974], ["Se", 0.6311, 0.4583, 0.1175], ["Mo", 0.966, 0.2943, 0.0576], ["Se", 0.6315, 0.9584, 0.9975], ["Se", 0.6324, 0.9599, 0.1169], ["O", 0.83, 0.7003, 0.7187], ["P", 0.7189, 0.7354, 0.248], ["O", 0.7647, 0.3359, 0.5908], ["O", 0.6522, 0.4148, 0.719], ["P", 0.0513, 0.3465, 0.5411], ["O", 0.6526, 0.4486, 0.5456], ["P", 0.3074, 0.5207, 0.6639], ["O", 0.023, 0.8127, 0.6323], ["O", 0.5338, 0.9499, 0.7661], ["P", 0.0278, 0.1053, 0.461], ["O", 0.4379, 0.2055, 0.3064], ["O", 0.0925, 0.0979, 0.2039], ["P", 0.715, 0.3521, 0.5449], ["O", 0.7794, 0.6436, 0.8769], ["P", 0.4704, 0.5607, 0.5106], ["P", 0.8215, 0.2616, 0.7308], ["O", 0.3069, 0.7336, 0.7392], ["O", 0.2771, 0.9709, 0.6145], ["O", 0.4293, 0.623, 0.6944], ["P", 0.9172, 0.6634, 0.617], ["O", 0.3809, 0.615, 0.5114], ["P", 0.1407, 0.9344, 0.3231], ["O", 0.4473, 0.7454, 0.2463], ["O", 0.9458, 0.0728, 0.5119], ["O", 0.5284, 0.9052, 0.683], ["O", 0.1772, 0.3328, 0.5539], ["O", 0.1921, 0.7563, 0.6664], ["O", 0.3765, 0.5692, 0.3151], ["P", 0.5832, 0.4739, 0.3704], ["O", 0.2005, 0.0803, 0.9029], ["O", 0.3255, 0.5256, 0.6128], ["P", 0.543, 0.0157, 0.7167], ["P", 0.8088, 0.8009, 0.7456], ["O", 0.9081, 0.6692, 0.3752], ["P", 0.1778, 0.6577, 0.7098], ["P", 0.3073, 0.064, 0.7288], ["P", 0.1801, 0.8817, 0.6488], ["P", 0.1081, 0.6179, 0.5538], ["P", 0.6149, 0.1219, 0.4136], ["O", 0.633, 0.02, 0.3816], ["O", 0.5693, 0.6045, 0.5583], ["O", 0.126, 0.803, 0.4376], ["O", 0.7946, 0.6657, 0.5933], ["O", 0.0248, 0.2709, 0.8298], ["O", 0.0687, 0.5972, 0.4992], ["O", 0.4024, 0.4105, 0.7604], ["P", 0.4492, 0.5031, 0.8082], ["O", 0.1849, 0.5417, 0.6812], ["O", 0.5924, 0.5185, 0.8141], ["O", 0.0515, 0.6149, 0.7359], ["O", 0.7782, 0.7558, 0.8006], ["Nb", 0.4975, 0.7679, 0.7395], ["O", 0.3391, 0.2087, 0.7082], ["O", 0.0551, 0.9881, 0.46], ["O", 0.3288, 0.1435, 0.2227], ["O", 0.8829, 0.5685, 0.6571], ["O", 0.2692, 0.376, 0.686], ["O", 0.8259, 0.4195, 0.5045], ["O", 0.5128, 0.0356, 0.3101], ["O", 0.3968, 0.3994, 0.5117], ["O", 0.7337, 0.2486, 0.424], ["O", 0.5788, 0.5942, 0.4715], ["P", 0.255, 0.2721, 0.524], ["O", 0.9789, 0.6259, 0.5742], ["P", 0.1556, 0.7893, 0.2424], ["P", 0.8423, 0.0815, 0.546], ["O", 0.6194, 0.626, 0.3843], ["O", 0.9465, 0.9643, 0.9092], ["O", 0.579, 0.4742, 0.6317], ["O", 0.9201, 0.9455, 0.7438], ["O", 0.4936, 0.1302, 0.3877], ["O", 0.8895, 0.1806, 0.7399], ["O", 0.8034, 0.0088, 0.8231], ["O", 0.4956, 0.82, 0.3325], ["O", 0.7773, 0.974, 0.5807], ["Nb", 0.8203, 0.5004, 0.7278], ["O", 0.0552, 0.0334, 0.8292], ["P", 0.2824, 0.2999, 0.7304], ["P", 0.6038, 0.9726, 0.3271], ["P", 0.926, 0.5468, 0.4748], ["P", 0.5925, 0.0732, 0.5146], ["O", 0.468, 0.2926, 0.9042], ["O", 0.6783, 0.8002, 0.2054], ["O", 0.1782, 0.4678, 0.7775], ["P", 0.0741, 0.9852, 0.879], ["P", 0.8501, 0.5159, 0.3761], ["P", 0.4742, 0.6993, 0.2962], ["O", 0.6546, 0.5833, 0.2343], ["O", 0.9342, 0.2267, 0.5708], ["O", 0.1547, 0.2131, 0.7544], ["O", 0.8747, 0.3669, 0.6917], ["O", 0.1353, 0.9042, 0.2155], ["O", 0.2917, 0.0475, 0.7802], ["Nb", 0.9534, 0.0982, 0.7936], ["O", 0.1805, 0.9549, 0.6985], ["O", 0.0731, 0.4727, 0.5721], ["O", 0.3617, 0.4438, 0.8496], ["O", 0.542, 0.0369, 0.4607], ["O", 0.7189, 0.0119, 0.2965], ["O", 0.1548, 0.0441, 0.287], ["O", 0.0556, 0.8405, 0.8732], ["O", 0.6251, 0.7321, 0.2916], ["O", 0.4731, 0.6436, 0.7913], ["O", 0.6766, 0.8005, 0.7302], ["Nb", 0.9867, 0.8147, 0.4247], ["O", 0.0519, 0.9277, 0.3629], ["O", 0.6128, 0.4781, 0.3184], ["O", 0.794, 0.7916, 0.4394], ["O", 0.2349, 0.7294, 0.5685], ["O", 0.6703, 0.1516, 0.7107], ["O", 0.0981, 0.8015, 0.2965], ["O", 0.1759, 0.2313, 0.4752], ["P", 0.1743, 0.0532, 0.2291], ["O", 0.2672, 0.1709, 0.551], ["O", 0.8667, 0.4464, 0.3358], ["P", 0.1117, 0.4281, 0.8254], ["O", 0.7049, 0.4624, 0.3986], ["O", 0.2856, 0.9787, 0.3448], ["P", 0.6437, 0.7155, 0.4301], ["O", 0.6061, 0.2215, 0.5189], ["O", 0.068, 0.659, 0.2203], ["O", 0.457, 0.3738, 0.3935], ["P", 0.7497, 0.6177, 0.8256], ["O", 0.933, 0.5006, 0.4243], ["O", 0.8618, 0.8092, 0.2598], ["O", 0.7467, 0.1088, 0.5114], ["O", 0.8879, 0.6533, 0.478], ["O", 0.3039, 0.8485, 0.2492], ["O", 0.5092, 0.9783, 0.5506], ["O", 0.5721, 0.7905, 0.4306], ["O", 0.4279, 0.0499, 0.7065], ["O", 0.965, 0.1328, 0.421], ["P", 0.4348, 0.0982, 0.3351], ["O", 0.8042, 0.3357, 0.773], ["P", 0.6378, 0.5386, 0.5865], ["O", 0.0231, 0.35, 0.4906], ["O", 0.8228, 0.562, 0.7969], ["H", 0.5907, 0.7931, 0.2122], ["H", 0.3816, 0.1775, 0.2535], ["H", 0.3795, 0.7824, 0.2465], ["H", 0.6375, 0.5288, 0.2647], ["H", 0.8648, 0.9317, 0.8904], ["H", 0.9625, 0.7667, 0.8779], ["H", 0.4459, 0.3582, 0.892], ["H", 0.3835, 0.2087, 0.8997]]}, "definitions": "The barrier for holes is the channel's valence edge less the insulator's, and that for electrons is the insulator's conduction edge less the channel's. By our own rule, the glass's valence edge passes over one filled level for every 20 anions, which in oxides usually puts it 0.2 to 0.7 eV under the highest, and with nitrogen can put it further. Its conduction edge passes over up to as many empty levels that are spread over fewer than ten atoms.", "notes_on_the_results": {"why_null": "Most of this design's stacks have no gap, so charge can cross their interfaces and pin the line-up. The mean barriers are left null, as are those of each stack with no gap."}, "run_times": ["r²SCAN and HSE06 on the channel in our DFT code, 2 runs (3 to 12 atoms): 10 to 58 s each on 16 vCPUs (AMD EPYC).", "melt, quench and vibrations of the glass with PET-MAD, 6 runs (105 atoms): 2,076 to 3,043 s each on 4 vCPUs (AMD EPYC).", "r²SCAN relaxation of the glass in our DFT code, 6 runs (105 atoms): 503 to 1,063 s each on 16 vCPUs (AMD EPYC, Intel Xeon).", "levels of the glass in our DFT code, once with HSE06 and twice with dielectric-dependent PBE0, 6 runs (105 atoms): 266 to 417 s each on 16 vCPUs (AMD EPYC, Intel Xeon).", "melt and quench of the film with PET-MAD, 16 runs (145 atoms): 1,840 to 4,997 s each on 4 vCPUs (AMD EPYC).", "relaxation of the sheet on the film with PET-MAD and D3, 16 runs (181 atoms): 551 to 871 s each on 4 vCPUs (AMD EPYC).", "r²SCAN+rVV10 relaxation of the stack in our DFT code, 16 runs (181 atoms): 89 to 230 s each on 16 vCPUs (AMD EPYC, Intel Xeon)."]}